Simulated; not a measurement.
{"formula": "TaMnRuPt", "space_group": "Pmmm", "property": "magnetocrystalline anisotropy and orbital moments", "method": {"name": "r²SCAN with spin–orbit coupling, in the projected form, by second variation, summed by tetrahedra", "program": "dft", "known_error": "On 20 ferromagnetic metals in our tests, given their measured structures and orders, it had the measured easy direction for 16 and the anisotropy constant within a factor of two for 10, but another order can reverse its sign. r²SCAN has no unique form for spins that can tilt. On 60 random magnets with small cells, in the DFT code but with smearing, older PAW data and coarser k-meshes, the spin–orbit part in its multicollinear form, which we trust less, differed from the projected form's by a median of 21%, and had the other sign for 6. In the projected form, second variation came within 10% of self-consistent runs for 56 of the 58 of those that had both."}, "notes": ["The anisotropy is for 0 K, and includes the dipolar energy. We haven't tested the orbital moments against measurements.", "The remaining notes are on the crystal's structure and ground state.", "r²SCAN can give a metal moments that are too large, or that the real one lacks, and can choose the wrong order."], "caution": "Some of these results are doubtful; see the notes after them.", "values": {"anisotropy_constant_MJ_per_m3": 0.39, "anisotropy_energy_meV_per_magnetic_atom": 0.14, "easy_axis": "b", "hard_axis": "a", "direction_is_clear_of_the_k_point_error": false, "orbital_moments_μB": {"spins along b": {"Ta": -0.045, "Mn": 0.017, "Ru": 0.005, "Pt": 0.017}, "spins along c": {"Ta": -0.057, "Mn": -0.005, "Ru": 0.003, "Pt": 0.021}}}, "structure": {"cell": {"a": 3.641, "b": 3.923, "c": 4.191}, "sites": [["Ta", "1a", 0, 0, 0], ["Mn", "1g", 0, 0.5, 0.5], ["Ru", "1f", 0.5, 0.5, 0], ["Pt", "1d", 0.5, 0, 0.5]], "relaxed_in": "r²SCAN", "starting_structure": "a calculated one from the Alexandria database"}, "ground_state": {"method": "r²SCAN", "program": "dft", "energy_above_hull_meV_per_atom": 86, "magnetic_order": "antiferromagnetic"}, "notes_on_the_results": {"notes": ["In the calculated order, spins are parallel out to 3.92 Å, and opposed in half of the Mn–Mn pairs at 4.19 Å and in none at 5.35 Å. The real crystal's pattern can be another.", "Spin–orbit coupling is added to the collinear state by second variation. In r²SCAN the spin moments within atomic spheres are Ta ±0.27 and 0.00; Mn ±3.63; Ru ±0.31 and 0.00; Pt ±0.10 μB. The magnetic atoms are taken to be those of Mn.", "The easiest direction comes out as b. Spins along c cost 0.145 meV per magnetic atom more, and along a, the hardest, 0.157. The barrier between the first two is K = 0.387 MJ/m³, to within about 0.284 from the k-points and how they are summed. K is too near its error, so which direction is easier isn't settled.", "In meV per magnetic atom, the energy along c less that along b is made of −0.150 from spin–orbit coupling in second variation with smearing, +0.213 from removing the smearing and +0.082 from the dipolar fields between the atoms (without a sample's shape). Half the change in each element's spin–orbit energy is Ta −0.726, Mn −0.438, Ru +0.174, Pt +0.711. That splits what two elements cause together equally between them, and would add up to the first part if second order were exact. The shares leave out what removing the smearing adds, so they are at best a rough guide to which element causes the anisotropy.", "Orbital moments are means over a site's atoms, projected on orthogonalised (Löwdin) atomic orbitals, in second variation, and positive where parallel to the atom's spin.", "The elements' parts nearly cancel, so second variation may be far off a self-consistent result.", "The dipolar part is summed over the spin density of the run without spin–orbit coupling. It leaves out each atom's field on itself, taking an atom to be all the points that lie nearest to it.", "In its projected form, r²SCAN sees the spin density only along the direction that is being tested, so a tilt of the spins away from that direction has no exchange field.", "By the DFT code's own check, second variation's spin–orbit part may be off even in sign, through terms of higher order in the coupling or too coarse a k-mesh.", "The finest k-mesh has 5,400 points. The directions' energies are summed on it by tetrahedra, which have no smearing but converge more slowly with the k-mesh. The density, the spin and orbital moments and the elements' shares have a Gaussian smearing of 0.1 eV. The PAW data and the cutoff, of 627 eV, are the defaults of the DFT code.", "The remaining notes are on the crystal's structure and ground state.", "In its magnetic order, a distortion shifts atoms by up to 0.02 Å, which is averaged out in the structure that is given."]}, "run_times": {"this_property": ["r²SCAN single point (16 atoms, 200 k-points, spin-polarised): 1.7 min on 8 vCPUs (Intel Xeon).", "NumPy and SciPy, dipolar sum over the spin density: 13 s on 8 vCPUs (Intel Xeon).", "r²SCAN single point with force-theorem magnetic anisotropy, continued from the converged state, 2 runs (16 atoms, 200 k-points, spin-polarised): 20 min (1,600-point k-mesh for the non-self-consistent bands) and 47 min (5,400-point k-mesh for the non-self-consistent bands) on 8 vCPUs (Intel Xeon).", "Together these used 9.1 vCPU-hours."]}}